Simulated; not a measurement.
{"formula": "Ca2Ni4AlP3", "space_group": "P-4m2", "property": "orbital make-up of the electronic states", "method": {"name": "r²SCAN, with Löwdin's projections of the states", "program": "our DFT code", "known_error": "In our tests on 61 crystals, our DFT code and VASP agreed within 0.05 eV on a centre and 1 point on a share nine times in ten, but another choice of orbitals often changes a share by 10 to 60% of itself, and typically moves a centre by 0.1 eV, or by 0.3 for an early metal's d and 0.7 for a metal's p."}, "notes": ["Our DFT code projects the states on free atoms' orbitals, made orthogonal by Löwdin's method, and our own script averages over energy, so counts and shares are approximate.", "A shell's centre is the mean energy of the middle 80% of its filled states, over all its element's atoms, and its marks are the means around their 10% and 90% points. Its count includes its share of the bonds, so a formally empty shell has one too.", "Energies are from the Fermi level, and states are counted down to −12 eV, or −17 for Al 3p and P 3p. A shell may have gaps between its marks, so its centre is a mean and needn't be a level. Weight in a distant band can pull a mark far out, and the centre too.", "Densities of states are of both spins, and are converged to about 5%, except beside narrow peaks and in dips. Those at the Fermi level are averaged over about 0.1 eV, so beside a steep edge they take in its tail.", "The rest of the states lies in shells that aren't named, such as most elements' outer s, or in no orbital, as between the atoms. Most metals' empty p shells aren't projected on, so their neighbours' counts and shares take in part of that weight.", "The empty d shell of Ca is projected on for the shares, and not for the counts.", "The d shell of Ca is wide enough to take in part of the neighbours' states, so its weight at the Fermi level can be too high."], "values": {"filled_shells": {"Ni 3d": {"electrons_per_atom": 8.9, "centre_eV": -2.27, "lower_mark_eV": -4.1, "upper_mark_eV": -0.9}, "Al 3p": {"electrons_per_atom": 2.4, "centre_eV": null, "lower_mark_eV": null, "upper_mark_eV": -0.5}, "P 3p": {"electrons_per_atom": 4.1, "centre_eV": -4.38, "lower_mark_eV": -6.4, "upper_mark_eV": -1.1}}, "states_at_the_fermi_level_per_eV_per_atom": 0.56, "mean_states_per_eV_per_atom_in_ranges_from_the_fermi_level": {"−1.5 to 0 eV": 0.67, "−0.3 to 0 eV": 0.62, "0 to 0.3 eV": 0.48, "0 to 1.5 eV": 0.33}, "shares_at_the_fermi_level_percent": {"Ni 3d": 49, "P 3p": 23, "Ca 3d": 12, "Al 3p": 6, "the rest": 10}, "states_at_the_fermi_level_per_eV_per_atom_of_its_element": {"Ca 3d": 0.34, "Ni 3d": 0.69, "Al 3p": 0.35, "P 3p": 0.42}}, "structure": {"cell": {"a": 3.869, "c": 9.671}, "sites": [["Ca", "2g", 0, 0.5, 0.242], ["Ni", "1a", 0, 0, 0], ["Ni", "1b", 0.5, 0.5, 0], ["Ni", "2g", 0, 0.5, 0.6372], ["Al", "1c", 0.5, 0.5, 0.5], ["P", "1d", 0, 0, 0.5], ["P", "2g", 0, 0.5, 0.8714]], "relaxed_in": "r²SCAN", "starting_structure": "a calculated one from the Alexandria database"}, "ground_state": {"method": "r²SCAN", "program": "our DFT code", "energy_above_hull_meV_per_atom": 72, "magnetic_order": "none"}, "notes_on_the_results": {"notes": ["Part of Al 3p lies far down, among the s bands, which pull its lower mark down to −10.9 eV, and can pull its centre too, which comes out at −3.94 eV, so neither is given as a value.", "Within 1.5 eV of the Fermi level the density of states, per eV and atom and averaged over about 0.1 eV, is highest (0.88) at the lower end of that range. Within 1.5 eV of the Fermi level it is lowest (0.18) at the upper end of that range."]}, "run_times": {"this_property": ["Our DFT code, r²SCAN single point with density of states, 2 runs (10 atoms, 324 k-points, 2,023-point k-mesh for the density of states): 22 to 27 s each on 16 vCPUs (AMD EPYC).", "Of these, the runs added for the analysis of the shells (methods run: r²SCAN) used 5.9 vCPU-minutes.", "Of these, the runs added for the analysis of the Fermi level (methods run: r²SCAN) used 7.2 vCPU-minutes.", "A calculation may also rest on runs that weren't added for it."]}}